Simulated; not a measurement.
{"formula": "Sc7P3", "space_group": "P6_3mc", "property": "Bader charges", "method": {"name": "r²SCAN, with Bader's analysis of the density", "program": "our DFT code", "known_error": "In our tests on over 100 crystals, our DFT code's and VASP's mean charges of an element differed by 0.01 e in the median, and by about 0.3 e at most, in perchlorates, where our DFT code's match a calculation with all the electrons."}, "notes": ["Sites are numbered by element in the order of the structure's list, and are given only where an element's atoms differ by 0.05 e or more.", "A Bader charge is not an oxidation state: in a salt it's usually smaller, and in an alloy it also counts how the atoms share the space.", "Our own script averages the atoms' charges, and gives any maximum of the density on a bond between two like atoms of a non-metal or metalloid to those atoms.", "Electrons between the atoms, as in an electride, count as an atom's unless the density has a maximum there."], "caution": "The crystal's structure or ground state is in some doubt; see the notes after the results.", "structure": {"cell": {"a": 8.97, "c": 5.675}, "sites": [["Sc", "2b", "1/3", "2/3", 0], ["Sc", "6c", 0.1237, 0.8763, 0.1715], ["Sc", "6c", 0.4651, 0.5349, 0.4356], ["P", "6c", 0.1915, 0.8085, 0.728]], "relaxed_in": "r²SCAN", "starting_structure": "a calculated one from the Materials Project"}, "values": {"mean_charges_e": {"Sc": 0.99, "P": -2.23}, "charges_of_unlike_sites_e": {"Sc1": 1.22, "Sc2": 1.19, "Sc3": 0.71}, "mean_basin_volumes_Å3": {"Sc": 15.6, "P": 28.7}, "electrons_outside_the_atoms_per_formula_unit": 0.22}, "ground_state": {"method": "r²SCAN", "program": "our DFT code", "energy_above_hull_meV_per_atom": 9, "magnetic_order": "ferromagnetic"}, "notes_on_the_results": {"notes": ["The density has maxima away from the nuclei, whose 0.22 electrons per formula unit belong to no atom.", "The remaining notes are on the crystal's structure and ground state.", "DFT often gives a metal weak moments that the real one lacks, so this one's may not be real."]}, "run_times": {"this_property": ["Our DFT code, r²SCAN single point with Bader charges (20 atoms, 324 k-points, spin-polarised): 86 s on 16 vCPUs (AMD EPYC)."]}}